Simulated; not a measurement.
{"property": "core-level binding energies and their shifts (XPS)", "surface": "hydroxylated α-Al₂O₃(0001), with 15.3 bridging OH per nm²", "species": "ZnCl2 (zinc dichloride), adsorbed whole. Its Zn is bonded to 2 O of the surface. It accepts 2 hydrogen bonds.", "structure_from": "r²SCAN+rVV10 in our DFT code relaxed it, after a search with a learned potential. It's the lowest structure found in which the adsorbate stays whole, and its reactions, which may lead lower, weren't searched for. In that functional it lies at -1.92 eV from the clean slab and the free adsorbate.", "series": ["Core levels after adsorption of compounds of Zn on hydroxylated α-Al₂O₃(0001), with 15.3 bridging OH per nm², changing the ligands", "Core levels after adsorption of ZnCl2 on hydroxylated crystalline oxides, changing the oxide", "Core levels after adsorption of ZnCl2 on the metals, nitrides and oxides that meet in selective deposition, changing the surface"], "slab": "The slab was cut from the bulk crystal, with 4 Al–O₃–Al layers, of which the lowest is held. Each outer Al was replaced by three H. Its back is bare and relaxed. Here its cell has 49 Al, 84 O, 21 H, Zn and 2 Cl in all, on 1.37 nm², which makes 0.73 of the added species per nm².", "definition": "A binding energy is the energy that takes one electron out of that atom's core shell, with the other electrons relaxed and the nuclei held, as in the main line of an X-ray photoelectron spectrum (XPS). It counts from the clean face's vacuum level, with the substrate's own lines held where they are on the clean face, as spectra are aligned in practice. A measured spectrum counts from the sample's Fermi level, and so lies several eV lower, so it's the distances between the lines here, the substrate's included, that compare with one. A shift is this line less the other, so that a positive one is a higher binding energy. Its initial-state part is the change in the depth of the shell's Kohn–Sham level without a hole, and its final-state part is the rest, which is negative where the hole is better screened. Satellites, multiplets and vibrations are left out.", "method": "Plane-wave PAW DFT in VASP 6.6.1, in r²SCAN, HSE06 and PBEsol, all on that one structure, with a cutoff of 450 eV, real-space projectors, Gaussian smearing of 0.05 eV, the Γ point, and the Coulomb kernel cut off across the vacuum. The PAW files are Al_GW, O, H, Zn and Cl_GW. Each energy is the difference of two self-consistent total energies, with and without the hole (ΔSCF). The hole is spherical and has no spin, and the rest of the core is frozen. The runs have no spin. The electron leaves the slab. Our own classical correction turns the thin slab, with a hole in every cell, into a thick solid with one hole. It treats the hole as a charge in a layered dielectric (after Komsa and Pasquarello, Phys. Rev. Lett. 110, 095505, 2013), whose permittivity is the slab's own answer to a field in r²SCAN. With a hole the bands' fillings are held, with few or no empty bands, so VASP's warnings of too few bands and of their order are expected. The energy is minimised until a step gains under 3 meV, or for at most 16 steps (twice, if those still gain over 30), in PBEsol from the ground state's orbitals, and then in each other functional from the last one's. That aims at the state which grows out of the ground state, though where the hole pulls an empty level down, electrons can drift into it. Charges are Bader's, from critic2, and count the hole's own. They're only a rough guide to a shift, since a hole makes its atom's basin swell, and the border between two atoms of one element moves easily. So a species' gain of Bader electrons overstates what the hole draws from the slab, most of all where its atom is bonded to the surface. A bond here is a distance within about 0.4 Å of the sum of two covalent radii.", "scale": "The calculation gives only differences, so each functional is made to match one measured line of each element, which no shift depends on: Zn 2p3/2 at 1021.8 eV from the Fermi level in zinc (as given by the X-Ray Data Booklet), with HSE06 made to match r²SCAN on ZnMe2 gas instead; Cl 2p3/2 at 207.39 eV in HCl gas (as given by Beach, 1985); O 1s at 539.9 eV in H2O gas (as given by Ozaki et al., 2016); Al 2p3/2 at 72.7 eV from the Fermi level in aluminium (as given by Preobrajenski et al., 2021), with HSE06 made to match r²SCAN on AlCl3 gas instead. ", "known_errors": "Our lab check was on OH, water and small molecules on oxides, half of them on TiO₂. r²SCAN missed 14 measured shifts between two lines of one element in one sample by 0.30 eV on average, or 11% of their mean size (HSE06 by 0.31 eV and PBEsol by 0.29 eV), and by 1.1 at most, and had the right sign in 14 of the 14 of 0.2 eV or more. It missed 4 distances between lines of unlike elements by 0.34 eV on average, or 0.16% (HSE06 by 0.26 eV and PBEsol by 0.53 eV), and by 0.5 at most. That met our own marks. It had no case like this one, with such a species on this sort of substrate, so these values' errors may be larger. The scale of Zn and Al is set in a metallic crystal, and carries over to other materials less well. On such scales r²SCAN's binding energies of gases were off from measurements by -0.1 to +0.1 eV for Sn, -1.2 to -0.3 eV for Ti, -1.1 to -0.3 eV for Cr, +0.3 to +0.4 eV for Fe and +0.2 to +0.9 eV for Co (at most 0.3%), and no other element was tested. A distance between such a line and another element's has that error too, and shifts between like compounds should be surer. On the molecules by which we chose the PAW files, r²SCAN's shifts differed on average from those of all-electron PySCF, whose whole core relaxes, by 0.14 eV for Zn (6%; 3 molecules; 0.29 eV in the final-state part alone), 0.09 eV for Cl (3%; 7 molecules; 0.03 eV in the final-state part alone), 0.03 eV for O (2%; 8 molecules; 0.05 eV in the final-state part alone) and 0.15 eV for Al (6%; 6 molecules; 0.09 eV in the final-state part alone). In tests on a few insulators and semiconductors, a line moved by 0.03 eV on average and 0.16 at most with the holes twice as far apart, at the same coverage (21 holes, in PBEsol); by 0.03 eV on average and 0.10 at most with a thicker slab (9 holes, in PBEsol); by 0.01 eV on average and 0.08 at most with a finer k-mesh (15 holes, in PBEsol); by 0.03 eV on average and 0.13 at most with a cutoff of 600 eV and exact projectors (9 holes, in r²SCAN). Between our thin slabs of one compound, the distance of the substrate's own lines from each other varies by up to about 0.4 eV (0.7 in SrTiO₃). No shift of a surface species from a free molecule was checked against measurements, and such a one also has the error of the face's vacuum level. The lines are for this coverage, and include the field of the species in the other cells. In three PBEsol tests outside metals, a quarter of the coverage moved a line by 0.14 to 0.37 eV, or 14 to 27% of the species' change to the vacuum level. A line also depends on its structure: bonds 0.02 Å shorter moved one molecule's Hf 4f by 0.22 eV.", "substrate": {"about": "Its own lines are of a hole on one atom near the clean slab's middle, which is only 4 Å under its outermost atoms, moved by their initial-state shifts to the mean of that element's atoms there.", "binding_energy_eV": {"Al 2p3/2": {"r²SCAN": 77.52, "HSE06": 77.42, "PBEsol": 77.28}, "O 1s": {"r²SCAN": 534.24, "HSE06": 534.16, "PBEsol": 534.34}}, "standard_deviation_of_those_atoms'_levels_in_r²SCAN_eV": {"Al": 0.13, "O": 0.04}, "electronic_permittivity_in_the_slab's_middle_in_r²SCAN": 3.1, "change_of_the_vacuum_level_from_the_clean_face's_in_r²SCAN_eV": 1.53}, "lines": [{"line": "Zn 2p3/2", "atom": "Zn1", "which_is": "Zn in ZnCl2, bonded to 2 Cl, and to 2 O of the surface", "atoms_like_it_with_itself": 1, "bond_lengths_ang": {"Cl": [2.19, 2.19], "surface O": [2.06, 2.1]}, "height_over_the_clean_face's_outermost_heavy_atom_ang": 1.7, "binding_energy_eV": {"r²SCAN": 1026.22, "HSE06": 1026.29, "PBEsol": 1026.11}, "shifts": [{"from": "free ZnCl2's Zn bonded to 2 Cl", "eV": {"r²SCAN": -4.52, "HSE06": -4.53, "PBEsol": -4.53}, "initial-state_part_in_r²SCAN_eV": -3.61, "final-state_part_in_r²SCAN_eV": -0.91}], "in_r²SCAN": {"bader_charge_without_and_with_the_hole_e": [1.22, 1.79], "species'_gain_of_bader_electrons_with_the_hole": 0.18, "correction_for_the_hole's_images_already_included_eV": 2.45}}, {"line": "Cl 2p3/2", "atom": "Cl2", "which_is": "Cl in ZnCl2, bonded to Zn", "atoms_like_it_with_itself": 2, "bond_lengths_ang": {"Zn": [2.19]}, "hydrogen_bonds": ["accepted from O, 2.16 Å from the H"], "height_over_the_clean_face's_outermost_heavy_atom_ang": 2.8, "binding_energy_eV": {"r²SCAN": 202.47, "HSE06": 202.42, "PBEsol": 202.55}, "shifts": [{"from": "free ZnCl2's Cl bonded to Zn", "eV": {"r²SCAN": -3.6, "HSE06": -3.61, "PBEsol": -3.61}, "initial-state_part_in_r²SCAN_eV": -2.55, "final-state_part_in_r²SCAN_eV": -1.05}], "in_r²SCAN": {"bader_charge_without_and_with_the_hole_e": [-0.66, 0.08], "species'_gain_of_bader_electrons_with_the_hole": 0.15, "correction_for_the_hole's_images_already_included_eV": 2.54}}, {"line": "O 1s", "atom": "O3", "which_is": "surface O bonded to H and 2 Al, and to Zn of the species", "atoms_like_it_with_itself": 2, "bond_lengths_ang": {"H": [0.99], "Al": [1.87, 2.0], "species Zn": [2.06]}, "hydrogen_bonds": ["donated to O, 1.93 Å from the H", "donated to O, 2.13 Å from the H"], "height_over_the_clean_face's_outermost_heavy_atom_ang": 0.0, "binding_energy_eV": {"r²SCAN": 536.0, "HSE06": 535.93, "PBEsol": 535.98}, "shifts": [{"from": "the substrate's own line", "eV": {"r²SCAN": 1.76, "HSE06": 1.78, "PBEsol": 1.64}, "initial-state_part_in_r²SCAN_eV": 1.31, "final-state_part_in_r²SCAN_eV": 0.45}], "in_r²SCAN": {"bader_charge_without_and_with_the_hole_e": [-1.48, -0.93], "range_of_the_like_atoms'_initial-state_shifts_from_this_one_eV": [0.0, 0.18], "correction_for_the_hole's_images_already_included_eV": 2.23}}], "agreement_of_the_functionals": {"shifts_whose_sign_they_agree_on": 3, "shifts_whose_sign_they_disagree_on": 0, "their_mean_span": "0.05 eV, or 2% of the shifts' mean size"}, "clean_face's_top_atoms'_binding_energies_in_r²SCAN_eV": ["O bonded to H and 2 Al, 0.0 Å deep: 535.89", "O bonded to 4 Al, 2.2 Å deep: 534.48"], "structure": {"about": "In Å, with z along the outward normal. The atoms with lines are numbered, and the rest of the species and the slab's nearest atoms follow.", "cell_ang": [[12.576, 0.0, 0.0], [-6.288, 10.891, 0.0], [0.0, 0.0, 20.0]], "atoms": ["Zn1 0.00 0.00 0.00", "Cl2 1.76 0.78 1.05", "O3 0.65 -0.94 -1.72", "Cl -1.57 -1.01 1.15", "H 1.47 -0.41 -1.84", "Al 0.99 -2.53 -2.63", "Al -0.81 -0.45 -3.00", "H -1.89 -1.30 -0.86", "O -0.89 1.04 -1.59", "H 1.89 1.70 -0.90", "O -0.38 -2.04 -3.88", "O -1.95 -1.37 -1.83", "O 2.11 -1.56 -3.88", "H -1.69 1.54 -1.39", "O 0.37 0.70 -3.87", "O 2.52 -2.98 -1.77", "O 3.40 -0.51 -1.79", "O -0.15 -3.62 -1.74", "O 1.69 1.71 -1.84", "H 2.72 -2.78 -0.86", "H 3.55 -0.62 -0.85", "H 0.16 -3.86 -0.86", "Al 0.16 2.18 -2.63", "Al 1.90 0.07 -4.74", "Al 3.70 -2.01 -2.94"]}, "run_times": ["the ground state of a slab in VASP, in PBEsol and then r²SCAN and then HSE06, with its answer to a field (157 atoms): 2,510 s on 16 vCPUs (AMD EPYC).", "a core hole of a slab in VASP, in PBEsol and then r²SCAN and then HSE06, 3 runs (157 atoms): 729 to 1,124 s each on 16 vCPUs (AMD EPYC, Intel Xeon)."]}